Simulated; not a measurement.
{"material": "A free film of rutile (P4₂/mnm) SnO2 with (110) faces, 4 layers of cations thick, in a 2×1 cell, at its crystal's own lattice, with 2 × (HCl taken up) on each face of the cell", "series": ["A free film of rutile (P4₂/mnm) SnO2 with (110) faces, 4 layers of cations thick, in a 2×1 cell, at its crystal's own lattice, with both faces ended alike. What changes is the ending.", "A free film of a compound in the phase rutile (P4₂/mnm) with (110) faces, 4 layers of cations thick, in a 2×1 cell, at its crystal's own lattice, with 2 × (HCl taken up) on each face of the cell. What changes is the compound."], "method": "Plane-wave PAW DFT in VASP 6.6.1, with static nuclei and a 600 eV cutoff, on a neutral periodic film of Sn16O32Cl4H4 with 14 Å of vacuum and a dipole correction. It was cut from the crystal's r²SCAN+rVV10 structure (indexed on a cell of 4.748, 4.748 and 3.201 Å at 90.0°, 90.0° and 90.0°), with a face of 6.401 × 6.715 Å at 90.0°. Energies are on a 2×2 k-mesh that is shifted off Γ. Levels are on a 3×4 one with Γ, which can miss a band's edge, and so are HSE06's energies, as differences from r²SCAN+rVV10's. One-shot HSE06 is HSE06's energy and levels on r²SCAN+rVV10's orbitals, without self-consistency. There is no vibrational energy, substrate or electrode. The learned potential PET-MAD, with an electrostatic term of ours, relaxed 483 arrangements of a face on 1 cut of the crystal, with the inside held, and then 48 whole films. It also relaxed 6 starts made from the forms that like films take at another thickness or strain, in a smaller cell or in a like compound. With steps from PET-MAD, r²SCAN+rVV10 relaxed 3 structures, and this is the lowest that keeps the phase. The others ended +0.05 and +0.10 eV from it. No larger cell was searched, and no other phase unless this film or a like one fell into it. Its cations were cut only as they can be in the face's smallest cell. Every atom was free, with no symmetry. The other functionals' values are single points on that structure and on its crystal's. By our own marks, a film keeps its phase if at most a twentieth of its middle layers' bonds break, as few are new, and as vectors they lie within 0.35 Å of the crystal's on average. A bond that moves by over 1.2 Å counts as broken.", "known_errors": ["We have no measured energy for this sort of ending.", "The crystals' ionisation energies in HSE06, one-shot or self-consistent, against 9 from photoemission on oxides and GaN: 7% off on average (our mark is 10%), and 3 are too large in size; the changes between them are 71% off (mark 50%), and 24 of 27 go the right way. This missed our marks.", "A search with twice the effort, from another seed, found a lower form, by over 0.02 J/m², in 3 of 34 films with an ending or moved ions that keep their phase. The largest gain was 0.09 J/m², or 8% of their mean surface energy.", "The records give the forms so found, but a film with no such start may have missed as much.", "With hydrogen on the faces, the levels depend on which of several nearly tied arrangements is lowest. In 33 of our first 94 watered films with several forms, those within 0.1 eV of each other differed by over 0.5 eV in the vacuum's step, and by up to 1.9 eV, or 30% of an ionisation energy.", "In PBEsol, Quantum ESPRESSO's energies for each area differ from VASP's by 1.1% on average, in 82 of our bare films.", "On average over the 16 of our bare SnO2 films that had both, one-shot HSE06 differs from self-consistent HSE06 by 1.1% in the energy for each area, +0.05 eV (+0.6%) in the ionisation energy and +0.01 eV (+0.5%) in the gap."], "thickness_at_the_crystal's_density_nm": 1.34, "r²SCAN+rVV10_phase": "Of the 60 bonds that its middle has as cut, it has broken 0, and it has made 0 new. As vectors they lie 0.03 Å from the crystal's. The coordination there is 6.0. So it keeps its phase.", "energies": {"about": "The film's energy over that of its crystal and the gases, for the area of its two faces, so it's their mean. The cell takes up 4 HCl, as free molecules at 0 K.", "surface_energy_J_per_m2": {"r²SCAN+rVV10": -0.166, "r²SCAN": -0.222, "PBEsol": -0.297, "LDA": -0.387, "one-shot HSE06": -0.226}, "the_compound's_usual_phase": "rutile (P4₂/mnm)", "the_film's_energy_over_that_phase's_crystal_and_the_gases_meV_per_cation": {"r²SCAN+rVV10": -55.8, "r²SCAN": -74.3, "PBEsol": -99.5, "LDA": -129.9, "one-shot HSE06": -75.6}, "coverage": "4.65 × (HCl taken up) per nm²", "energy_of_the_change_from_the_bare_film_eV": {"for": "each (HCl taken up)", "r²SCAN+rVV10": -2.256, "r²SCAN": -2.046, "PBEsol": -1.922, "LDA": -2.325, "one-shot HSE06": -1.933, "methods_agree_on_the_sign": "yes"}}, "r²SCAN+rVV10_stress": {"about": "The film's stress beyond its crystal's, as the mean of its two faces. It's positive where a face would shrink, and x is along the cell's first axis.", "surface_stress_N_per_m": {"xx": -1.38, "yy": 0.44, "xy": 0.0}}, "levels_eV": {"the_top's_vacuum_over_the_bottom's": {"r²SCAN+rVV10": 0.0, "r²SCAN": 0.0, "PBEsol": 0.0, "LDA": 0.0}, "about_the_edges": "Against the vacuum beside each face. The film's own edges are its last filled and first empty levels, wherever in the film they lie. The crystal's edges are those of the bulk, placed by the mean potential at the middle layers' cations, so they leave out surface states and confinement.", "the_film's_own_edges": {"r²SCAN+rVV10": {"top": {"ionisation_energy": 7.17, "electron_affinity": 6.02}, "bottom": {"ionisation_energy": 7.17, "electron_affinity": 6.02}, "gap": 1.16}, "one-shot HSE06": {"top": {"ionisation_energy": 7.85, "electron_affinity": 5.81}, "bottom": {"ionisation_energy": 7.85, "electron_affinity": 5.81}, "gap": 2.04}}, "the_crystal's_edges": {"r²SCAN+rVV10": {"top": {"ionisation_energy": 8.17, "electron_affinity": 6.4}, "bottom": {"ionisation_energy": 8.17, "electron_affinity": 6.4}, "gap": 1.78}, "one-shot HSE06": {"top": {"ionisation_energy": 9.04, "electron_affinity": 6.18}, "bottom": {"ionisation_energy": 9.04, "electron_affinity": 6.18}, "gap": 2.87}}, "change_in_the_crystal's_ionisation_energy_from_the_bare_film_as_the_faces'_mean": {"r²SCAN+rVV10": -0.15, "one-shot HSE06": -0.15, "methods_agree_on_the_sign": "yes"}}, "r²SCAN+rVV10_structure": {"about": "Coordinations are Hoppe's effective ones, with their weighted bond lengths. An anion's charge is Bader's, with its hydrogens'. A face's anions are those down to 1.2 Å under its outer layer of cations.", "space_group_within_0.05_A": "Pmna", "its_cut_leaves_two_like_faces": true, "the_crystal": {"coordination": 6.0, "bond_A": 2.061, "bader_charge_e": 2.61, "anions": ["8 O on 3 cations at 2.06 Å, -1.30 e"]}, "layers_of_cations_from_the_top": {"coordination": [5.9, 6.0, 6.0, 5.9], "bond_A": [2.101, 2.061, 2.061, 2.101], "bader_charge_e": [2.55, 2.6, 2.6, 2.55]}, "spacings_between_them_A": [3.353, 3.358, 3.353], "their_changes_from_the_crystal's_percent": [-0.1, 0.0, -0.1], "each_face's_anions_and_any_foreign_ones_inside": {"top": ["2 Cl on 1 cation at 2.39 Å, -0.58 e", "4 O on 3 cations at 2.06 Å, -1.30 e", "2 OH on 2 cations at 2.11 Å, -0.63 e"], "bottom": ["2 Cl on 1 cation at 2.39 Å, -0.58 e", "4 O on 3 cations at 2.06 Å, -1.30 e", "2 OH on 2 cations at 2.11 Å, -0.63 e"]}, "cell_A": [[6.401, 0.0, 0.0], [0.0, 6.715, 0.0], [0.0, 0.0, 28.9]], "fractional_positions": {"Cl": "0.0012 0.4414 0.7580; 0.5012 0.5538 0.7580; 0.0011 0.0535 0.2420; 0.5012 0.9410 0.2420", "H": "0.0012 0.1186 0.7395; 0.5012 0.8762 0.7395; 0.0012 0.3759 0.2605; 0.5012 0.6184 0.2605", "O": "0.0012 0.0008 0.7193; 0.5012 0.9941 0.7192; 0.2572 0.3007 0.6729; 0.7452 0.3007 0.6729; 0.2452 0.6942 0.6728; 0.7572 0.6942 0.6728; 0.0012 0.0004 0.6279; 0.5012 0.9944 0.6279; 0.0012 0.4931 0.6046; 0.5012 0.5007 0.6046; 0.2501 0.8029 0.5577; 0.7521 0.8029 0.5577; 0.7502 0.1908 0.5577; 0.2521 0.1908 0.5577; 0.5012 0.4977 0.5142; 0.0012 0.4959 0.5142; 0.5011 0.9958 0.4858; 0.0011 0.9975 0.4858; 0.2502 0.6907 0.4423; 0.2521 0.3028 0.4423; 0.7521 0.6907 0.4423; 0.7501 0.3028 0.4423; 0.0012 0.0007 0.3954; 0.5011 0.9930 0.3954; 0.5012 0.5000 0.3721; 0.0012 0.4940 0.3721; 0.2571 0.1939 0.3271; 0.7451 0.1939 0.3271; 0.2451 0.8004 0.3271; 0.7571 0.8004 0.3271; 0.5012 0.5005 0.2808; 0.0012 0.4938 0.2808", "Sn": "0.0012 0.4933 0.6763; 0.5012 0.5016 0.6763; 0.2512 0.9975 0.6719; 0.7512 0.9975 0.6719; 0.2512 0.4968 0.5597; 0.7512 0.4968 0.5597; 0.0012 0.9979 0.5565; 0.5012 0.9958 0.5565; 0.5011 0.4978 0.4435; 0.0011 0.4957 0.4435; 0.2512 0.9967 0.4403; 0.7511 0.9967 0.4403; 0.2512 0.4972 0.3281; 0.7512 0.4972 0.3281; 0.0011 0.0013 0.3237; 0.5011 0.9930 0.3237"}}, "run_times": ["a crystal's r²SCAN+rVV10 relaxation in VASP, with steps from PET-MAD (6 atoms): 398 s on 16 vCPUs (AMD EPYC).", "a search of the faces with the learned potential PET-MAD, 5 runs (24 to 56 atoms): 132 to 418 s each on 16 vCPUs (AMD EPYC, Intel Xeon).", "a film's r²SCAN+rVV10 relaxation in VASP, with steps from PET-MAD (24 atoms): 646 s on 16 vCPUs (AMD EPYC).", "a film's r²SCAN+rVV10 relaxation in VASP, with steps from PET-MAD, 3 runs (56 atoms): 981 to 1,138 s each on 32 vCPUs (AMD EPYC).", "relaxations with the learned potential PET-MAD, 3 runs (56 atoms): 24 to 40 s each on 8 vCPUs (AMD EPYC).", "a film's single points in VASP, in r²SCAN+rVV10, r²SCAN, PBEsol and the LDA, with Bader's charges by critic2 (56 atoms): 1,094 s on 32 vCPUs (Intel Xeon).", "a film's one-shot HSE06 single point in VASP, after one in r²SCAN+rVV10 (56 atoms): 1,519 s on 32 vCPUs (AMD EPYC).", "a crystal's single points in VASP, in r²SCAN+rVV10, r²SCAN, PBEsol and the LDA, with Bader's charges by critic2, 2 runs (6 to 12 atoms): 240 to 449 s each on 8 vCPUs (AMD EPYC).", "a crystal's one-shot HSE06 single point in VASP, after one in r²SCAN+rVV10, 3 runs (6 to 12 atoms): 343 to 900 s each on 16 vCPUs (AMD EPYC, Intel Xeon).", "a crystal's single points in VASP, in r²SCAN+rVV10, r²SCAN, PBEsol and the LDA, with Bader's charges by critic2 (6 atoms): 265 s on 16 vCPUs (Intel Xeon).", "a film's single points in VASP, in r²SCAN+rVV10, r²SCAN, PBEsol and the LDA, with Bader's charges by critic2 (24 atoms): 675 s on 16 vCPUs (AMD EPYC).", "a film's one-shot HSE06 single point in VASP, after one in r²SCAN+rVV10 (24 atoms): 1,050 s on 16 vCPUs (Intel Xeon).", "a molecule's r²SCAN+rVV10 relaxation in VASP, and its single points in the other functionals (2 atoms): 239 s on 16 vCPUs (AMD EPYC)."]}